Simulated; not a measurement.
{"formula": "RbTl2AlF6", "space_group": "R-3m", "property": "spin–orbit splittings at the band edges", "method": {"name": "r²SCAN with spin–orbit coupling", "program": "dft", "known_error": "In our tests on 11 semiconductors with no atom heavier than tellurium, r²SCAN's split-off energies were typically 5% under the measured ones (in Carrier and Wei, arXiv:cond-mat/0403409), while its gaps are usually too narrow, and its spin splittings have had only one test against measurement (Sakano et al., arXiv:1205.3005)."}, "notes": ["The bands, and so the gap, were made self-consistent with spin–orbit coupling, with no atom moved.", "The crystal has an inversion, which with time reversal keeps every level twofold, so no band's spins are split.", "Coordinates of k are in the reciprocal axes of the conventional cell.", "The remaining notes are on the crystal's structure and ground state.", "Without spin–orbit coupling, the gap in r²SCAN of a halide of Tl or Pb is typically about 10% too narrow.", "With spin–orbit coupling a gap in r²SCAN is usually too narrow, so it needn't be nearer the real one than the gap without."], "values": {"r²SCAN_gap_without_the_coupling_eV": 5.06, "r²SCAN_gap_with_the_coupling_eV": 4.84, "valence_top_at": "zone-boundary point k = (0, 0.5, 1)", "conduction_bottom_at": "zone-boundary point k = (0, 0.5, 1)", "valence_spin_splitting_meV": 0, "valence_spin_splitting_coefficient_α_eV_Å": 0, "conduction_spin_splitting_meV": 0, "conduction_spin_splitting_coefficient_α_eV_Å": 0}, "structure": {"cell": {"a": 5.891, "c": 18.258}, "sites": [["Rb", "3a", 0, 0, 0], ["Tl", "6c", 0, 0, 0.2205], ["Al", "3b", 0, 0, 0.5], ["F", "18h", 0.1474, 0.8526, 0.5561]], "relaxed_in": "r²SCAN", "starting_structure": "a calculated one from the Alexandria database"}, "ground_state": {"method": "r²SCAN", "program": "dft", "energy_above_hull_meV_per_atom": 2, "magnetic_order": "none"}, "notes_on_the_results": {"notes": ["Without the coupling, neither edge is a threefold level that lies clear of the other bands, so no split-off energy is given."]}, "run_times": {"this_property": ["r²SCAN+SOC single point with band energies (10 atoms, 4×4×4 k-mesh, with a search for the band edges over many further k-points): 11 s on 16 vCPUs (AMD EPYC)."]}}